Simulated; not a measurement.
{"formula": "TlGeRuO6", "space_group": "P312", "property": "band gap", "method": {"name": "HSE06, without phonons or spin–orbit coupling", "program": "dft", "known_error": "In our one test on a magnet of a 4d or 5d metal HSE06's gap was about 2 eV wider than the measured one, and in 44 magnetic insulators of 3d metals it missed by 0.7 eV on average."}, "notes": ["Whether the gap is direct is judged in the zone of the magnetic cell, which is twice as large as the crystal's primitive cell and folds its bands.", "Spin–orbit coupling, which is left out, may change this gap.", "The remaining notes are on the crystal's structure and ground state.", "The magnetic orders were compared without spin–orbit coupling, which is strong on Ru, and can change which is lowest.", "r²SCAN can choose the wrong magnetic order, or give one to a crystal that really has none."], "caution": "The crystal's structure or ground state is in some doubt; see the notes after the results.", "values": {"band_gap_eV": 2.14, "gap_type": "direct", "least_direct_gap_eV": 2.14, "band_gap_with_spin_orbit_eV": null}, "structure": {"cell": {"a": 5.07, "c": 4.707}, "sites": [["Tl", "1a", 0, 0, 0], ["Ge", "1d", "1/3", "2/3", 0.5], ["Ru", "1f", "2/3", "1/3", 0.5], ["O", "6l", 0.0073, 0.3713, 0.2794]], "relaxed_in": "r²SCAN", "starting_structure": "a calculated one from the Alexandria database"}, "ground_state": {"method": "r²SCAN", "program": "dft", "energy_above_hull_meV_per_atom": 7, "band_gap_eV": 0.98, "band_gap_with_spin_orbit_eV": 0.95, "magnetic_order": "antiferromagnetic"}, "notes_on_the_results": {"notes": ["HSE06 with spin–orbit coupling isn't set up here for magnets. The change that the coupling makes in r²SCAN would leave a gap of 2.12 eV, but what it does to this partly filled shell there needn't hold in HSE06.", "The remaining notes are on the crystal's structure and ground state.", "A non-collinear magnetic order, of which none was calculated, is likely to be lower."]}, "run_times": {"this_property": ["HSE06 single point with band energies (18 atoms, 36 k-points, bands at 6 k-points, spin-polarised): 40 s on 16 vCPUs (AMD EPYC)."]}}